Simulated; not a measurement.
{"formula": "PdSe2", "space_group": "Pbca", "property": "the optical frequencies, with the atoms that move in each", "method": {"name": "lattice dynamics at Γ, starting from the crystal as relaxed in r²SCAN+D3", "program": "our DFT code", "run_in": "r²SCAN+D3", "as_run": ["Our DFT code calculated the vibrations at Γ by perturbation theory in r²SCAN+D3, for the relaxed crystal."], "in_general": "The harmonic frequencies at the zone centre of the primitive cell are calculated in the ground state's own method and magnetic order, for a metal or an insulator. They leave out the longitudinal shift, anharmonicity and the rest of the zone, so they can't show that a crystal is stable. Against 15 or more crystals' measurements, r²SCAN's and HSE06's highest frequency was typically 2 or 3% off, more if soft. Our DFT code gives the force constants, or VASP the forces on displaced atoms, from which our own scripts take them. The scripts impose the crystal's symmetry and the acoustic sum rule, and find the modes."}, "notes": ["Our DFT code calculated the vibrations at Γ by perturbation theory in r²SCAN+D3, for the relaxed crystal."], "values": {"lowest_optical_vibration_at_Γ_in_cm⁻¹": 22, "highest_vibration_at_Γ_without_the_longitudinal_shift_in_cm⁻¹": 269}, "structure": {"cell": {"a": 5.765, "b": 5.892, "c": 7.722}, "sites": [["Pd", "4a", 0, 0, 0], ["Se", "8c", 0.1115, 0.1185, 0.4066]], "relaxed_in": "r²SCAN+D3", "starting_structure": "a measured one from the Crystallography Open Database"}, "notes_on_the_results": {"notes": ["Optical vibrations at Γ in cm⁻¹, each with the element that has the largest share of its kinetic energy: 22 (57% Se), 32 (58% Se), 48 (71% Pd), 72 (92% Pd), 73 (94% Pd), 99 (95% Se), 100 (96% Se), 116 (69% Pd), 119 (58% Se), 125 (70% Se), 126 (74% Se), 132 (55% Se), 134 (53% Se), 143 (100% Se), 145 (100% Se), 145 (100% Se), 149 (100% Se), 203 (100% Se), 203 (100% Se), 209 (61% Pd), 210 (60% Pd), 221 (64% Pd), 221 (100% Se), 221 (63% Pd), 223 (100% Se), 245 (57% Pd), 249 (56% Pd), 251 (55% Pd), 252 (55% Pd), 256 (100% Se), 257 (100% Se), 268 (100% Se), 269 (100% Se).", "Each element's frequency in cm⁻¹, if one of its atoms moved in every primitive cell, all in step, with the other atoms held, as a root mean square over sites and directions: Pd 160 and Se 182. The root mean square of all the frequencies at Γ, with the three acoustic ones as zero, is 175 cm⁻¹."]}, "run_times": {"this_calculation": ["Our DFT code, r²SCAN+D3 DFPT Γ-point phonons with their ground state (12 atoms, 350 k-points): 23 min on 16 vCPUs (AMD EPYC)."]}}